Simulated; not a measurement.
{"step": "AlH(hfac)* → Al(hfac)* + H*", "abbreviations": {"hfac": "hexafluoroacetylacetonate, C5HO2F6"}, "face": "θ-CuAl₂(101)", "about": "Part of a network of reactions for the thermal atomic layer deposition of CuAl2 on itself. The slab was cut from the crystal at rev-vdW-DF2's lattice (a = 6.044, c = 4.870 Å), and is 6.3 Å thick, with its lowest 42% of atoms held and Al and Cu outermost. In rev-vdW-DF2 its surface energy is 20% above that of the lowest face that was tried, (001), at chemical potentials midway between those of the film's equilibria with its two neighbouring solids. In rev-vdW-DF2's tests of this slab with Cl, CO and an adatom, a finer k-mesh than the energies' moved an energy of adsorption by up to 0.03 eV (2.5%), a wider cell (where the site was the same) by 0.01 eV (1.1%), and more held layers by 0.11 eV (10.4%), where the percentages are of those energies' mean size. By rev-vdW-DF2's static energies this ending would take up more Al even at the film's Al-poor limit, so a lone fragment here binds to a face that would probably be partly covered. The film is taken to be this form of the crystal, though it may grow in another, or be amorphous.", "method": "Plane-wave PAW DFT in our DFT code. rev-vdW-DF2 made the structures and vibrations, from starts that learned potentials proposed, and r²SCAN+rVV10, optB88-vdW and RPBE are single points on those structures. optB88-vdW is close kin to rev-vdW-DF2, so their agreement shows little, and RPBE has no dispersion, so it binds large fragments too weakly. A star marks what is adsorbed. Each fragment is alone in its cell on a clean face, where a film that grows is crowded and rough. Energies are electronic, with no zero-point energy unless they say so. The slab is Al64Cu32, with its lowest 40 atoms held, in a cell of 1.88 nm² by 25 Å, with a dipole correction. Its k-mesh is 2×2 shifted for structures and 2×2 shifted for energies, which are extrapolated from a Gaussian smearing of 0.2 eV. Each energy had a search for lower electronic states. rev-vdW-DF2's also tested for a magnet, and the other methods have spin only where it found one. Wavenumbers are with the slab held still, so by the reduced mass the stretch of a bond to one of its atoms is too low, by up to about half where that atom is much the lighter. Reactants and products are each at their lowest found, and apart, from runs that aren't among those timed here. Atoms count as bonded within 1.22 times the sum of their covalent radii plus 0.1 Å, and hollows of different stacking aren't told apart.", "search": "The learned potential PET-MAD began 18 scans and 40 guesses with the bonds half made, and refined the lowest, which it also tried at 24 other places. Another learned potential climbed from 32 copies of the lowest tops. DFT tried 4 of the lowest paths, and a lower one may exist. Moves between sites and conformers are taken to be faster than the step. One calculator jumped between all these structures, which is the likely cause of any warning on its trajectory's energy.", "known_errors": ["Against 15 barriers of small molecules on Ru, Rh, Ir and NiAl, derived from measurements (three are those of functionals that match molecular beams, one of them RPBE), the mean absolute error was 0.41 eV (46% of the mean size) in rev-vdW-DF2, 0.50 (55%) in r²SCAN+rVV10, 0.35 (39%) in optB88-vdW and 0.16 (18%) in RPBE. On average rev-vdW-DF2 put the 7 from the gas 0.56 eV (77%) too low, the 5 splittings on the surface 0.29 eV (31%) too low and the 3 recombinations 0.28 eV (22%) too high. In rev-vdW-DF2, 29 differences between them of over 0.2 eV (0.87 on average) were 58% off, and 86% had the right sign. So rev-vdW-DF2 missed our pass mark (0.2 eV and 25%, with differences under 50% off and 85% right in sign). RPBE met it. Trends between faces are barely tested. No measured case had a halogen, a precursor or a large ligand, or was on Mo or a silicide.", "In all 26 whole reactions that were checked against tabulated enthalpies (of metal halides, carbonyls and RuO₄), all four methods put the way from the gaseous precursor to the film too far uphill, by a mean 1.6 to 1.9 eV a molecule (47% to 57% of the mean size). Their spread doesn't show this error, and how it's shared among the steps is unknown.", "A random 162 steps were searched again on PET-MAD alone, about three times as hard and from another seed. In rev-vdW-DF2 its top was over 0.1 eV lower (about 14% of a typical barrier) in 24, and that much higher in 11. Only 10 of the lower ones were converged saddles that lead to the products, and those were at most 0.5 eV lower.", "As a test of the program alone, VASP made r²SCAN+rVV10 single points on the same structures for 1099 steps of smaller fragments without spin. Its barriers differed from our DFT code's by a mean 0.004 eV (0.6% of their mean size), and by at most 0.03."], "outcome": "The top is a saddle that was converged on DFT's forces, with a negative curvature along its mode. DFT relaxations from its two sides gave the structures before and after it. Those could stop at 0.05 eV/Å, so either may be a shelf and no true minimum.", "top_above_the_reactants_eV": {"rev-vdW-DF2": 0.75, "r²SCAN+rVV10": 0.64, "optB88-vdW": 0.81, "RPBE": 0.58, "range": "0.23 eV, 33% of their mean size (0.17 eV without RPBE)"}, "reaction_energy_eV": {"rev-vdW-DF2": 0.17, "r²SCAN+rVV10": -0.03, "optB88-vdW": 0.31, "RPBE": -0.01, "range": "0.34 eV, 262% of their mean size (0.34 eV without RPBE)", "signs": "too near zero to tell"}, "rates": {"about": "By transition-state theory, at kT/h over the highest in free energy of the top and the two sides, with no tunnelling, diffusion or count of equivalent paths. Where two fragments meet, a constant is per site, and is to be multiplied by both coverages. The adsorbate's atoms vibrate harmonically on a rigid slab, with imaginary modes and those under 50 cm⁻¹ raised to that, which understates the entropy of what is loosely bound.", "°C": [200, 300, 400], "forward": {"rev-vdW-DF2_zero_point_change_to_the_top_eV": -0.06, "rev-vdW-DF2_prefactor_over_the_top_at_300_°C_per_s": "1.4e+13", "log10_rate_constant_per_s": {"rev-vdW-DF2": [5.8, 7.1, 8.0], "r²SCAN+rVV10": [6.9, 8.1, 8.9], "optB88-vdW": [5.1, 6.6, 7.6], "RPBE": [7.5, 8.5, 9.3], "range": [2.4, 1.9, 1.7], "range_without_RPBE": [1.8, 1.5, 1.3]}}, "backward": {"rev-vdW-DF2_zero_point_change_to_the_top_eV": -0.03, "rev-vdW-DF2_prefactor_over_the_top_at_300_°C_per_s": "8.3e+12", "log10_rate_constant_per_s": {"rev-vdW-DF2": [7.1, 8.1, 8.9], "r²SCAN+rVV10": [6.1, 7.4, 8.2], "optB88-vdW": [8.0, 8.9, 9.5], "RPBE": [6.8, 7.9, 8.7], "range": [1.9, 1.5, 1.3], "range_without_RPBE": [1.9, 1.5, 1.3]}}}, "in_rev-vdW-DF2": {"apart": {"AlH(hfac)*": "Al to 2 Al and 1 Cu; O to 1 Al (×2); C to 1 Al", "Al(hfac)*": "Al to 2 Al and 1 Cu; C to 1 Cu; O to 1 Al", "H*": "H to 1 Al and 1 Cu"}, "along_the_path": {"before": {"eV_against_the_top_on_the_structures_mesh": -0.73, "parting_Al1–H2_Å": 1.58, "bonded": "Al to 2 Al and 1 Cu; O to 1 Al (×2); C to 1 Al"}, "top": {"eV_against_the_top_on_the_structures_mesh": 0.0, "parting_Al1–H2_Å": 2.6, "bonded": "Al to 2 Al and 1 Cu; H to 1 Al; O to 1 Al; C to 1 Al"}, "after": {"eV_against_the_top_on_the_structures_mesh": -0.41, "parting_Al1–H2_Å": 4.65, "bonded": "Al to 2 Al and 1 Cu; H to 1 Al and 1 Cu; O to 1 Al; C to 1 Al"}}, "at_the_top": {"bonds_to_the_slab_Å": {"Al1–Cu(s)": [2.28], "Al1–Al(s)": [2.91, 2.95], "H2–Al(s)": [1.65], "O3–Al(s)": [1.95], "C4–Al(s)": [2.12]}, "own_bonds_Å": {"Al1–O3": 1.83, "O3–C4": 1.47, "C4–C5": 1.5, "Al1–C7": 2.54, "C5–C7": 1.35, "Al1–O8": 1.75, "C7–O8": 1.35, "C7–C9": 1.52, "C9–F10": 1.36, "C9–F11": 1.35, "C9–F12": 1.35, "C4–C13": 1.53, "C13–F14": 1.36, "C13–F15": 1.35, "C13–F16": 1.37}, "bader_charge_e": -1.23, "bader_charges_e": {"Al1": 2.02, "O3": -1.42, "C4": -0.06, "C5": -0.06, "C7": 0.57, "O8": -1.31, "C9": 1.75, "F10": -0.63, "F11": -0.63, "F12": -0.62, "C13": 1.71, "F14": -0.63, "F15": -0.62, "F16": -0.65}, "work_function_eV": {"clean": 4.58, "with_it": 5.0}, "d_band_centre_of_the_bonded_atoms_when_clean_eV": -3.3, "largest_move_of_a_slab_atom_Å": 0.35, "wavenumbers_cm-1": "269i 30 37 41 51 60 63 103 132 144 155 210 218 236 258 284 299 351 374 386 391 450 493 502 535 551 603 621 662 677 732 752 790 795 874 915 1007 1054 1072 1089 1103 1122 1168 1244 1329 1579 1598 3094", "structure_Å": "Al1 0.00 0.00 1.68; H2 0.77 -2.48 1.60; O3 -1.74 -0.45 1.37; C4 -2.80 0.47 1.79; C5 -2.26 1.67 2.53; H6 -2.92 2.53 2.59; C7 -1.08 1.73 3.19; O8 -0.12 0.78 3.24; C9 -0.67 2.99 3.94; F10 0.48 3.50 3.42; F11 -1.61 3.96 3.88; F12 -0.43 2.72 5.24; C13 -3.73 -0.27 2.75; F14 -4.73 0.55 3.15; F15 -3.09 -0.72 3.86; F16 -4.31 -1.37 2.19; Al(s) -1.61 -1.20 -0.43; Cu(s) 0.87 0.21 -0.42; Al(s) 0.96 -2.21 -0.02; Al(s) -3.76 1.12 0.02"}}, "notes": ["Whatever has over nine atoms other than H is in a wider cell than the rest. Each energy is taken against its own cell's clean slab."], "run_times": ["a search for a fragment's poses with the learned potential PET-MAD (112 atoms): 831 s on 16 vCPUs (AMD EPYC).", "a search for a step's saddles with the learned potential PET-MAD (112 atoms): 1,756 s on 16 vCPUs (Intel Xeon).", "rev-vdW-DF2 search for a saddle and its ends in our DFT code, with the learned potential PET-MAD choosing the steps, 2 runs (112 atoms): 1,030 to 1,132 s each on 16 vCPUs (AMD EPYC).", "rev-vdW-DF2 relaxation of a slab in our DFT code (96 atoms): 142 s on 16 vCPUs (Intel Xeon).", "rev-vdW-DF2 single point on a slab in our DFT code, with a search for lower electronic states, 3 runs (96 to 112 atoms): 40 to 217 s each on 16 vCPUs (Intel Xeon).", "r²SCAN+rVV10 single point on a slab in our DFT code, with a search for lower electronic states, 2 runs (96 to 112 atoms): 136 to 147 s each on 16 vCPUs (AMD EPYC, Intel Xeon).", "optB88-vdW single point on a slab in our DFT code, with a search for lower electronic states, 2 runs (96 to 112 atoms): 31 to 75 s each on 16 vCPUs (AMD EPYC, Intel Xeon).", "RPBE single point on a slab in our DFT code, with a search for lower electronic states, 2 runs (96 to 112 atoms): 27 to 42 s each on 16 vCPUs (AMD EPYC, Intel Xeon).", "searches for saddles and their ends with a learned potential, and not DFT (112 atoms): 30 s on one shared H100.", "rev-vdW-DF2 force constants of an adsorbate by finite differences in our DFT code, 3 runs (112 atoms): 615 to 2,598 s each on 16 vCPUs (AMD EPYC, Intel Xeon)."]}